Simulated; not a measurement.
{"fragment": "CNH", "formula": "CHN", "face": "η₂-CuAl(001)", "about": "Part of a network of reactions for the thermal atomic layer deposition of CuAl on itself. The slab was cut from the crystal at rev-vdW-DF2's lattice (a = 12.064, b = 4.085, c = 6.914 Å), and is 11.3 Å thick, with its lowest 70% of atoms held and Al and Cu outermost. That cell is monoclinic, with β = 124.9°. In rev-vdW-DF2 it had the lowest surface energy of 43 endings of 6 low-index faces that aren't polar, each in its smallest cell, at chemical potentials midway between those of the film's equilibria with its two neighbouring solids. In rev-vdW-DF2's tests of this slab with Cl, CO and an adatom, a finer k-mesh than the energies' moved an energy of adsorption by up to 0.02 eV (1.6%), a wider cell (where the site was the same) by 0.01 eV (1.1%), and more held layers by 0.05 eV (3.6%), where the percentages are of those energies' mean size. The film is taken to be this form of the crystal, though it may grow in another, or be amorphous.", "method": "Plane-wave PAW DFT. rev-vdW-DF2 made the structures and vibrations, from starts that learned potentials proposed, and r²SCAN+rVV10, optB88-vdW and RPBE are single points on those structures. optB88-vdW is close kin to rev-vdW-DF2, so their agreement shows little, and RPBE has no dispersion, so it binds large fragments too weakly. A star marks what is adsorbed. Each fragment is alone in its cell on a clean face, where a film that grows is crowded and rough. Energies are electronic, with no zero-point energy unless they say so. The slab is Al60Cu55, with its lowest 80 atoms held, in a cell of 1.23 nm² by 27.5 Å, with a dipole correction. Its k-mesh is 2×2 shifted for structures and 3×3 shifted for energies, which are extrapolated from a Gaussian smearing of 0.2 eV. Each energy had a search for lower electronic states. rev-vdW-DF2's also tested for a magnet, and the other methods have spin only where it found one. Free molecules and solids were relaxed in rev-vdW-DF2 too, in cells and meshes of their own, and each method has one cutoff for them and the slab. Atoms count as bonded within 1.22 times the sum of their covalent radii plus 0.1 Å, and hollows of different stacking aren't told apart. Wavenumbers are with the slab held still, so by the reduced mass the stretch of a bond to one of its atoms is too low, by up to about half where that atom is much the lighter.", "search": "The learned potential PET-MAD relaxed 40 starts, which were made by docking it at random sites. It then tried 16 changes to the lowest. Another learned potential relaxed 96 more starts. DFT relaxed 4 of the proposed structures.", "known_errors": ["Against 9 binding energies of H, O and small molecules on Ru, Rh and Ir, derived from measurements, the mean absolute error was 0.33 eV (29% of the mean size) in rev-vdW-DF2, 0.49 (43%) in r²SCAN+rVV10, 0.33 (29%) in optB88-vdW and 0.29 (25%) in RPBE. In rev-vdW-DF2, all of them were too strong. RPBE's error is mostly that of NH₃ and two alkanes, which it binds too weakly or not at all. In rev-vdW-DF2, 7 differences between them of over 0.2 eV (0.61 on average) were 25% off, and 100% had the right sign. So rev-vdW-DF2 missed our pass mark (0.2 eV and 25%, with differences under 50% off and 85% right in sign). Trends between faces are barely tested. No measured case had a halogen, a precursor or a large ligand, or was on Mo or a compound.", "A random 75 early fragments were searched again, about three times as hard and from another seed. In rev-vdW-DF2 that found a state over 0.1 eV lower (3% of a mean formation energy) in 6 of them, by at most 0.8 eV. The larger ones among them had had about 50 to 65 starts on PET-MAD, where later ones have 112."], "formation_energy_eV": {"reaction": "CH4(g) + NH3(g) → CNH* + 3 H2(g)", "rev-vdW-DF2": 2.25, "r²SCAN+rVV10": 2.61, "optB88-vdW": 2.13, "RPBE": 2.96, "range": "0.83 eV, 33% of their mean size (0.48 eV without RPBE)", "signs": "agree"}, "in_rev-vdW-DF2": {"bonded": "C to 2 Al and 2 Cu; N to 2 Al", "bonds_to_the_slab_Å": {"C1–Al(s)": [1.94, 2.26], "C1–Cu(s)": [1.97, 2.1], "N2–Al(s)": [2.0, 2.03]}, "own_bonds_Å": {"C1–N2": 1.47, "N2–H3": 1.03}, "bader_charge_e": -2.14, "bader_charges_e": {"C1": -1.01, "N2": -1.48, "H3": 0.36}, "work_function_eV": {"clean": 4.09, "with_it": 3.91}, "d_band_centre_of_the_bonded_atoms_when_clean_eV": -3.68, "largest_move_of_a_slab_atom_Å": 0.53, "wavenumbers_cm-1": "304 339 370 419 476 824 964 1131 3300", "poses_and_their_eV_above_it_on_the_structures_mesh": [["C to 2 Al and 2 Cu; N to 2 Al", 0.0], ["C to 2 Al and 1 Cu; N to 1 Al and 1 Cu", 0.04], ["C to 2 Al and 1 Cu; N to 1 Al", 0.17], ["C to 2 Al and 1 Cu; N to 1 Al", 0.24]], "structure_Å": "C1 0.00 0.00 0.64; N2 -1.26 -0.37 1.31; H3 -1.20 -0.37 2.33; Cu(s) -0.40 -0.20 -1.41; Al(s) -1.84 1.21 0.18; Al(s) 1.75 -0.69 0.17; Cu(s) 0.64 1.75 0.00; Al(s) -1.64 -2.01 0.22"}, "run_times": ["a search for a fragment's poses with the learned potential PET-MAD (118 atoms): 368 s on 16 vCPUs (Intel Xeon).", "relaxations with a learned potential, and not DFT (118 atoms): 11 s on one shared H100.", "rev-vdW-DF2 relaxation of a slab, 5 runs (115 to 118 atoms): 76 to 240 s each on 16 vCPUs (AMD EPYC, Intel Xeon).", "rev-vdW-DF2 single point on a slab, with a search for lower electronic states, 4 runs (115 to 118 atoms): 61 to 696 s each on 16 vCPUs (AMD EPYC, Intel Xeon).", "r²SCAN+rVV10 single point on a slab, with a search for lower electronic states, 2 runs (115 to 118 atoms): 171 to 429 s each on 16 vCPUs (AMD EPYC, Intel Xeon).", "optB88-vdW single point on a slab, with a search for lower electronic states, 2 runs (115 to 118 atoms): 157 to 266 s each on 16 vCPUs (Intel Xeon).", "RPBE single point on a slab, with a search for lower electronic states, 2 runs (115 to 118 atoms): 43 to 77 s each on 16 vCPUs (AMD EPYC, Intel Xeon).", "rev-vdW-DF2 force constants of an adsorbate by finite differences in the DFT code (118 atoms): 855 s on 16 vCPUs (Intel Xeon)."]}